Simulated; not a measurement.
{"formula": "Sb2S3", "space_group": "Pnma", "property": "large polarons", "method": {"name": "r²SCAN+rVV10, by Fröhlich's model and Feynman's solution of it, from the band masses, the Born charges and the vibrations at Γ, with the response to a field in r²SCAN", "program": "our DFT code", "known_error": "In our tests on six simple semiconductors and halides, the electrons' coupling lay within 20% of the value that follows from measurements in five (listed by Devreese, arXiv:cond-mat/0004497) and was half of it in CuCl (whose measured phonon we took from memory), and holes, edges of d or f bands and compounds of Pb, Bi or Po weren't tested."}, "notes": ["Spin–orbit coupling is left out. Where the edge is made of the p, d or f levels of Sb, it can change a mass severalfold, and the other values change with the mass.", "Masses are in electron masses, at the polar phonons' energy from each band edge, and α is the Fröhlich coupling. The model leaves out short-range forces, which can trap a carrier whatever its α.", "Here k is in the reciprocal vectors of the cell that is given.", "The remaining notes are on the crystal's structure and ground state.", "The gap in r²SCAN+rVV10 is typically 20 to 30% too narrow, by our tests."], "caution": "Some of these results are doubtful; see the notes after them.", "structure": {"cell": {"a": 11.479, "b": 3.842, "c": 11.214}, "sites": [["Sb", "4c", 0.0289, 0.25, 0.1732], ["Sb", "4c", 0.3526, 0.25, 0.965], ["S", "4c", 0.0496, 0.25, 0.6223], ["S", "4c", 0.2046, 0.25, 0.3091], ["S", "4c", 0.376, 0.25, 0.5608]], "relaxed_in": "r²SCAN+rVV10", "starting_structure": "a calculated one from the Materials Project"}, "values": {"electron_frohlich_coupling": 1.45, "electron_polaron_binding_meV": 36, "electron_polaron_mass_m_e": 0.71, "hole_frohlich_coupling": 1.41, "hole_polaron_binding_meV": 36, "hole_polaron_mass_m_e": 0.85, "mean_longitudinal_polar_phonon_meV": 25}, "ground_state": {"method": "r²SCAN+rVV10", "program": "our DFT code", "energy_above_hull_meV_per_atom": 0, "magnetic_order": "none"}, "notes_on_the_results": {"notes": ["ε∞ is 11.16 and ε₀ is 67.8, and 1/ε∞ − 1/ε₀, as a mean over directions, is 0.0721. The longitudinal polar modes that screen most lie between 13 and 38 meV.", "Electrons, at the zone-boundary point k = (0, 0, 0.5): the conductivity mass is 0.45, and α uses ⟨√m⟩² = 0.67, over 2 bands. Summed over the polar modes, α is 1.45, and with a mean phonon of 24 meV the length √(ħ/2mω) is 15.3 Å. The polaron is bound by 35.6 meV, and its mass is 0.71. With the band's anisotropy, the coupling is taken to add to the polaron's mass as α = 2.31 would in a round band. By direction and band, the masses run from about 0.16 to 4.8 or more, so one mass stands for them only roughly.", "Holes, at Γ: the conductivity mass is 0.65, and α uses ⟨√m⟩² = 0.66. Summed over the polar modes, α is 1.41, and with a mean phonon of 25 meV the length √(ħ/2mω) is 15.2 Å. The polaron is bound by 35.9 meV, and its mass is 0.85.", "With so narrow a calculated gap, ε∞ and a light band's mass can be far off, and the polarons' values with them.", "The remaining notes are on the crystal's structure and ground state.", "The crystal's relaxation began in space group Pmn2_1 with 20 atoms in the primitive cell, and ended within 0.03 Å of the higher symmetry of space group Pnma.", "Only estimates put some other structures of this formula higher, so one may still be lower. They rest partly on a stored DFT result in ABINIT's r²SCAN, shifted by a fit to the scale of our DFT code's r²SCAN+rVV10, and partly on a structure that a learned potential relaxed, and DFT didn't."]}, "run_times": {"this_property": ["Our DFT code, r²SCAN+rVV10 finite-difference Γ-point phonons with their ground state (20 atoms, 32 k-points): 9.4 min on 16 vCPUs (AMD EPYC).", "Our DFT code, r²SCAN DFPT permittivity and Born charges with their ground state (20 atoms, 32 k-points, 160-point k-mesh for the field's response in a reduced basis): 11 min on 16 vCPUs (AMD EPYC).", "Our DFT code, r²SCAN+rVV10 single point with band energies, 4 runs (20 atoms, 20 k-points): from 8 s (bands at 17 k-points) to 34 s (bands at 56 k-points) on 16 vCPUs, summing to 76 s.", "Together these used 5.7 vCPU-hours."]}}